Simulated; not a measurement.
{"material": "amorphous Ta₆₅La₁₇Hf₁₀Bi₈ oxide", "family": "optical oxide films and glasses", "design": {"base": "Ta", "second": "Hf", "second_percent": 10, "third": "La", "third_percent": 17, "fourth": "Bi", "fourth_percent": 8}, "nominal_atomic_percent": {"Bi": 2.5, "Hf": 3.12, "La": 5.31, "O": 68.75, "Ta": 20.31}, "method": "One cell of this glass, which learned potentials quenched from the melt and DFT then relaxed. One cell's values scatter about the glass's. Springs kept the hot anions from pairing. So fast a quench leaves more disorder than a real glass has, and the composition may really crystallise or unmix. VASP then calculated the cells in r²SCAN+rVV10 at one k-point, without spin. A cell counts as relaxed if no force is over 0.15 eV/Å. A learned potential proposes how the ions follow a strain or a field, and directions in which it slides are pinned. That can leave one cell's modulus a fifth too high. The moduli are Voigt's averages, an upper bound. Neighbours are counted within 1.32 times the cation's usual distance to its three nearest anions, and their means are over the cations. The mean bond length averages each kind of bond's median. The formation energy is from the elements' crystals and molecules, whose runs had their own cutoff and k-meshes, with no correction. The electrons' responses are plain r²SCAN's. The spectrum is of independent electrons on a finer mesh, with the empty bands raised by HSE06's shift. Tauc's line is fitted where α is 30,000 to 200,000 per cm, and no gap is given where it ends well below the cells' lowest transitions. The index is at 633 nm, from ε∞ in a finite field, with that spectrum's dispersion.", "check_against_measurements": {"summary": "Against measurements on dense films and bulk glasses of oxides and oxynitrides, this method's mean error, and its root-mean-square error in a change, were: density 1% low and 5% (45 cases); Young's modulus 18% low and 21% (29 cases); index 1% high and 3% (34 cases); dielectric constant κ 3% low and 37% (76 cases); Tauc gap 13% low and 23% (31 cases, and 1 with no value). Over amorphous materials of all sorts, they were 1% high and 2% for 50 bond lengths, and 1% high and 13% for 53 coordination numbers. No formation energy or thermal conductivity was compared.", "properties": {"density": {"bar": "met", "least_change_taken_as_resolved": "12%"}, "Young's modulus": {"bar": "missed, with an error in a change of 21% (23% among films), against a bar of 11% and 64% for predicting no change", "least_change_taken_as_resolved": "26%"}, "refractive index": {"bar": "missed, with an error in a change of 4.1% among films, against a bar of 3.5% and 19% for predicting no change", "least_change_taken_as_resolved": "7%"}, "dielectric constant κ": {"bar": "missed, with an error in a change of 37% (45% among films), against a bar of 15% and 90% for predicting no change", "least_change_taken_as_resolved": "57%"}, "Tauc gap": {"bar": "missed, with an error in a change of 23%, against a bar of 9% and 39% for predicting no change", "least_change_taken_as_resolved": "26%"}, "mean bond length": {"bar": "missed, with an error in a change of 2.7% among films, against a bar of 2% and 22% for predicting no change", "least_change_taken_as_resolved": "4%"}, "mean coordination number": {"bar": "missed, with an error in a change of 13% (15% among films), against a bar of 10% and 69% for predicting no change", "least_change_taken_as_resolved": "17%"}}}, "atoms_in_the_cell": {"Bi": 2, "Hf": 3, "La": 5, "O": 69, "Ta": 21}, "density_g_per_cm3": 7.405, "youngs_modulus_gpa": 81.435, "mean_coordination": 5.968, "mean_bond_length_angstrom": 2.118, "formation_energy_ev_per_atom": -3.132, "static_dielectric_constant": 17.303, "refractive_index": 2.052, "tauc_gap_ev": 4.753, "bulk_modulus_gpa": 66.125, "shear_modulus_gpa": 31.448, "electronic_dielectric_constant": 4.052, "hse06_gap_between_levels_at_gamma_ev": 4.738, "failures": [], "structure_from_the_learned_potential": {"cubic_cell_side_angstrom": 11.427, "positions_angstrom": {"Bi": [[3.547, 3.525, 8.853], [5.034, 7.547, 5.506]], "Hf": [[6.244, 10.429, 7.195], [1.28, 3.846, 2.71], [6.216, 10.975, 1.327]], "La": [[9.491, 1.04, 6.246], [2.558, 0.937, 0.503], [3.748, 10.474, 3.837], [2.442, 9.323, 9.382], [9.557, 1.072, 1.641]], "O": [[8.938, 7.335, 6.511], [7.566, 10.752, 5.542], [9.473, 2.697, 11.221], [1.872, 9.29, 7.202], [4.623, 2.19, 11.004], [4.502, 10.136, 0.184], [7.797, 11.212, 2.683], [8.997, 8.51, 9.037], [5.871, 7.362, 0.7], [0.293, 2.727, 1.19], [3.676, 5.09, 10.913], [11.072, 5.462, 6.878], [6.656, 7.312, 9.734], [9.764, 10.834, 10.813], [1.326, 2.655, 4.271], [1.265, 2.816, 9.389], [1.489, 10.167, 0.159], [4.55, 0.64, 1.96], [3.061, 2.877, 2.019], [10.531, 0.938, 4.081], [4.801, 6.963, 3.33], [5.909, 9.554, 2.78], [7.392, 5.712, 2.696], [0.613, 0.457, 6.35], [10.677, 0.631, 8.552], [10.613, 10.211, 1.798], [10.883, 4.812, 9.771], [2.913, 7.492, 1.382], [1.15, 10.199, 4.493], [10.977, 4.518, 3.354], [10.288, 10.029, 6.97], [6.492, 4.699, 11.361], [5.248, 1.078, 4.342], [8.222, 8.384, 2.245], [6.947, 7.995, 4.459], [6.897, 2.816, 9.52], [6.637, 8.308, 7.247], [2.256, 5.44, 3.534], [9.64, 5.08, 1.158], [2.91, 0.711, 5.179], [9.594, 9.483, 4.115], [8.944, 4.877, 5.016], [5.372, 5.115, 8.862], [7.065, 9.806, 11.344], [5.187, 3.342, 7.084], [11.283, 2.819, 7.271], [8.697, 2.923, 2.814], [11.401, 9.458, 9.468], [0.687, 7.912, 2.909], [8.029, 11.002, 8.183], [9.842, 6.798, 3.614], [2.173, 4.977, 8.107], [5.957, 3.144, 1.93], [7.991, 2.704, 6.893], [7.206, 1.182, 0.522], [4.242, 3.316, 4.585], [1.134, 5.165, 0.786], [4.999, 9.638, 5.721], [4.087, 7.566, 10.324], [3.016, 8.224, 4.626], [5.287, 0.703, 7.031], [1.81, 0.412, 2.648], [10.582, 7.94, 0.673], [1.402, 7.298, 10.19], [5.239, 9.819, 8.942], [2.059, 0.262, 9.286], [0.079, 7.716, 5.558], [2.758, 2.154, 7.25], [7.85, 5.392, 8.049]], "Ta": [[4.637, 2.405, 2.962], [4.269, 1.854, 5.926], [2.329, 6.368, 11.405], [0.468, 9.466, 6.071], [7.884, 7.331, 8.162], [10.676, 4.002, 0.096], [5.579, 8.987, 10.591], [9.091, 4.667, 3.067], [10.076, 6.339, 5.515], [6.505, 7.309, 2.5], [7.735, 9.77, 3.958], [0.977, 0.818, 4.313], [11.155, 9.604, 11.4], [0.397, 4.357, 8.199], [5.413, 5.966, 10.514], [1.061, 1.301, 8.1], [6.303, 2.739, 11.404], [9.697, 10.395, 8.874], [10.197, 8.386, 2.541], [2.38, 7.219, 3.196], [6.887, 3.723, 7.906]]}}, "structure_relaxed_by_dft": {"cubic_cell_side_angstrom": 11.368, "positions_angstrom": {"Bi": [[3.61, 3.458, 8.836], [4.993, 7.506, 5.537]], "Hf": [[6.2, 10.431, 7.176], [1.248, 3.822, 2.608], [6.219, 10.87, 1.318]], "La": [[9.445, 1.092, 6.183], [2.726, 0.825, 0.389], [3.734, 10.393, 3.824], [2.404, 9.229, 9.277], [9.507, 1.04, 1.673]], "O": [[8.957, 7.391, 6.555], [7.541, 10.699, 5.546], [8.946, 2.927, 11.292], [1.851, 9.296, 7.103], [4.877, 2.141, 10.897], [4.441, 10.106, 0.183], [7.764, 11.105, 2.707], [8.903, 8.53, 9.105], [5.807, 7.281, 0.706], [0.04, 2.748, 1.151], [3.686, 5.006, 10.926], [11.069, 5.455, 6.908], [6.546, 7.281, 9.662], [9.755, 10.834, 10.787], [1.33, 2.653, 4.185], [1.246, 2.757, 9.353], [1.511, 10.07, 0.126], [4.566, 0.603, 1.947], [3.053, 2.85, 1.911], [10.464, 0.924, 4.019], [4.717, 6.923, 3.324], [5.887, 9.45, 2.78], [7.303, 5.657, 2.761], [0.591, 0.424, 6.261], [10.626, 0.674, 8.507], [10.581, 10.117, 1.806], [10.699, 4.745, 9.741], [2.874, 7.42, 1.36], [1.17, 10.147, 4.391], [10.928, 4.491, 3.382], [10.19, 9.999, 6.954], [6.582, 4.687, 11.291], [5.239, 1.086, 4.298], [8.182, 8.298, 2.274], [6.897, 7.911, 4.483], [6.98, 2.788, 9.357], [6.612, 8.316, 7.214], [2.266, 5.331, 3.514], [9.534, 5.23, 1.254], [2.882, 0.738, 5.072], [9.586, 9.401, 4.131], [8.872, 4.887, 5.096], [5.345, 5.032, 8.835], [7.011, 9.67, 11.28], [5.129, 3.376, 6.992], [11.276, 2.823, 7.196], [8.653, 2.915, 2.871], [11.322, 9.423, 9.399], [0.7, 7.784, 2.898], [7.951, 11.018, 8.171], [9.776, 6.752, 3.661], [2.187, 4.961, 8.229], [6.039, 3.073, 1.869], [7.912, 2.724, 6.709], [7.282, 1.031, 0.521], [4.273, 3.346, 4.479], [1.077, 5.119, 0.755], [4.954, 9.619, 5.709], [4.009, 7.488, 10.279], [2.979, 8.155, 4.65], [5.235, 0.754, 6.992], [1.754, 0.442, 2.508], [10.517, 7.865, 0.665], [1.329, 7.249, 10.121], [5.152, 9.758, 8.881], [2.103, 0.245, 9.196], [0.108, 7.703, 5.53], [2.73, 2.155, 7.165], [7.81, 5.407, 7.986]], "Ta": [[4.652, 2.402, 2.86], [4.248, 1.899, 5.832], [2.302, 6.313, 11.314], [0.432, 9.487, 5.993], [7.847, 7.344, 8.157], [10.385, 4.055, 0.145], [5.492, 8.905, 10.524], [9.029, 4.665, 3.166], [10.06, 6.337, 5.567], [6.45, 7.267, 2.511], [7.722, 9.672, 3.989], [0.987, 0.815, 4.204], [11.107, 9.531, 11.334], [0.413, 4.319, 8.234], [5.401, 5.879, 10.512], [1.076, 1.29, 8.017], [6.585, 2.698, 11.3], [9.624, 10.394, 8.838], [10.188, 8.29, 2.537], [2.429, 7.113, 3.198], [6.862, 3.746, 7.787]]}}, "run_times": ["melt and quench on the learned potential PET-MAD-S 1.6 (with VASP's single points, to correct its pressure), 6 runs (99 to 100 atoms): 9,564 to 16,061 s each on 4 vCPUs (AMD EPYC).", "r²SCAN+rVV10 relaxation in VASP, 6 runs (99 to 100 atoms): 1,614 to 3,533 s each on 16 vCPUs (AMD EPYC, Intel Xeon).", "r²SCAN response to a field in VASP, 4 runs (99 to 100 atoms): 1,504 to 2,769 s each on 16 vCPUs (AMD EPYC, Intel Xeon).", "r²SCAN+rVV10 force constants in VASP, 4 runs (99 to 100 atoms): 811 to 1,257 s each on 16 vCPUs (AMD EPYC, Intel Xeon).", "r²SCAN+rVV10 elastic constants in VASP, 6 runs (99 to 100 atoms): 1,318 to 2,167 s each on 16 vCPUs (AMD EPYC, Intel Xeon).", "HSE06 levels in VASP, 4 runs (99 to 100 atoms): 358 to 602 s each on 16 vCPUs (AMD EPYC, Intel Xeon).", "r²SCAN optical spectrum in VASP, 4 runs (99 to 100 atoms): 906 to 1,251 s each on 16 vCPUs (AMD EPYC)."]}